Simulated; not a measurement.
{"formula": "LaHo3S6", "space_group": "P2_1/m", "property": "refractive index and optical absorption", "method": {"name": "r²SCAN by independent particles, moved to HSE06's gap, without excitons, local fields, phonons or spin–orbit coupling", "program": "our DFT code"}, "notes": ["The 4f electrons of Ho are held in the core, so every transition from or to them is missing, and the real crystal can absorb light below these onsets. r²SCAN misplaces the f levels of La, so the transitions from or to them are unreliable.", "The onsets share the error of HSE06's gap. In our tests on six semiconductors with 4f electrons in the core, HSE06's gap was narrower than the measured one, mostly an edge of absorption, by 0.35 eV on average and by up to 0.6.", "The remaining notes are on the crystal's structure and ground state.", "Ho is calculated as trivalent, with its 4f electrons held in the core, so their moment and levels are left out. Its PAW file is pslibrary's, regenerated with an added f projector that was set by agreement with VASP.", "The gap in r²SCAN is typically 20 to 30% too narrow, by our tests."], "caution": "Some of these results are doubtful; see the notes after them.", "structure": {"cell": {"a": 11.066, "b": 3.997, "c": 11.337, "beta": 108.82}, "sites": [["La", "2e", 0.0512, 0.25, 0.1955], ["Ho", "2e", 0.1613, 0.25, 0.588], ["Ho", "2e", 0.4451, 0.25, 0.3334], ["Ho", "2e", 0.6788, 0.25, 0.0012], ["S", "2e", 0.1211, 0.25, 0.9632], ["S", "2e", 0.393, 0.25, 0.5563], ["S", "2e", 0.478, 0.25, 0.111], ["S", "2e", 0.7298, 0.25, 0.7702], ["S", "2e", 0.8017, 0.25, 0.2513], ["S", "2e", 0.9178, 0.25, 0.5916]], "relaxed_in": "r²SCAN", "starting_structure": "a calculated one from the Materials Project"}, "values": {"refractive_index_at_long_wavelengths": 2.49, "electronic_permittivity": 6.18, "refractive_index_at_589_nm": 2.65, "refractive_index_at_589_nm_by_polarisation": {"along a": 2.63, "along b": 2.66, "perpendicular to the ab plane": 2.66}, "birefringence_at_long_wavelengths": 0.023, "birefringence_at_589_nm": 0.028, "abbe_number": null, "onset_of_direct_absorption_at_1_per_μm_eV": 2.57, "onset_above_band_gap_eV": 0.76, "onset_of_direct_absorption_at_10_per_μm_eV": 3.71, "direct_absorption_at_589_nm_per_μm": 0.025, "efficiency_of_an_ideal_solar_cell_0.5_μm_thick_by_direct_absorption_percent": 8.4}, "ground_state": {"method": "r²SCAN", "program": "our DFT code", "energy_above_hull_meV_per_atom": 0, "magnetic_order_without_4f_moments": "none"}, "notes_on_the_results": {"notes": ["Every transition is moved up by 0.45 eV, which makes the least direct gap 1.82 eV, as in HSE06. That is also its band gap.", "The transition across r²SCAN's least direct gap, at Γ, is forbidden or nearly so: its Kane energy 2|p|²/m is under 0.01 eV. The first transition at that point whose mean Kane energy is 1 eV or more lies 1.71 eV higher.", "Direct absorption that is under 1 per μm, but can still matter in a thick piece, begins at the least direct gap of 1.82 eV.", "Some polarisation reaches 1 per μm at 2.44 eV, and at 2.68 eV all of them do, a spread of 0.25 eV. The first polarisation lies at 30° from c and the last along b, 90° apart.", "Up to 9 eV, the mean ε₂, smoothed, has peaks of 8.7 at 5.8 eV and 8.8 at 7.2 eV.", "Light of 589 nm lies above the direct gap, so the index there is the real part of a complex one, which we haven't tested and which can change fast with the wavelength. The mean index rises by 0.1589 from 656 to 486 nm, for an Abbe number of 10.4, which doesn't count, since the crystal absorbs at or near those wavelengths.", "Sunlight (AM1.5G) offers 19.2 mA/cm² above the band gap of 1.82 eV, of which a film 500 nm thick on a mirror, with no reflection at its front, absorbs 6.1. With only the radiative loss of a perfect absorber with that gap, a film's efficiency would be 8.4%."], "on_the_method": {"known_error": "We have no test with 4f electrons held in the core, and in our tests on 54 other crystals with direct gaps over 1.2 eV, it missed the refractive index measured below the gap by 3% on average."}}, "run_times": {"this_property": ["Our DFT code, HSE06 single point with band energies (20 atoms, 36 k-points, bands at 3 k-points): 34 min on 32 vCPUs (AMD EPYC).", "Our DFT code, r²SCAN single point with independent-particle optics, 2 runs (20 atoms, 40 k-points): 34 s (1 k-point for the optics, 84 empty bands) and 13 min (142 empty bands) on 4 vCPUs (AMD EPYC).", "Together these used 19 vCPU-hours."]}}